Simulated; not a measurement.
{"material": "amorphous W₆₈Si₃₂", "nominal_atomic_percent": {"Si": 32.0, "W": 68.0}, "how_its_cells_were_made": "The learned potential PET-MAD-S 1.6 cooled 6 melts of about 100 atoms (starting temperature 2900 to 3300 K) at 31 to 36 K/ps, with its pressure corrected to DFT's, to 45% of their starting temperature, and then to 300 K in a few ps. VASP, in r²SCAN at one k-point, without spin, then relaxed each glass's atoms and volume at 0 K. So fast a quench leaves more disorder than a real glass has, and the composition may really crystallise or unmix.", "cell": "Number 5 of 6. One cell's values scatter about the glass's.", "atoms_in_the_cell": {"Si": 32, "W": 68}, "structure": {"method": "A learned potential's quench, relaxed in r²SCAN by VASP.", "cubic_cell_side_angstrom": 11.466, "positions_angstrom": {"Si": [[1.67, 7.92, 10.4], [10.14, 2.01, 8.65], [9.11, 6.89, 4.59], [1.28, 4.07, 6.13], [4.5, 5.56, 4.91], [1.62, 5.9, 8.97], [0.22, 3.11, 11.39], [1.91, 6.03, 3.63], [1.56, 1.68, 4.54], [9.05, 11.22, 2.77], [7.26, 2.37, 9.09], [3.61, 8.99, 2.05], [9.8, 7.46, 11.1], [8.58, 5.36, 0.48], [5.29, 8.98, 5.28], [6.7, 10.1, 10.73], [8.11, 10.36, 7.7], [3.93, 9.96, 9.72], [3.76, 3.42, 5.55], [1.0, 1.98, 8.25], [7.43, 9.46, 3.88], [8.17, 2.99, 5.04], [5.81, 4.64, 7.71], [2.84, 10.24, 4.77], [9.45, 5.67, 9.43], [10.73, 10.02, 10.25], [4.16, 1.27, 7.29], [5.21, 6.53, 9.45], [5.04, 1.55, 2.25], [9.6, 6.45, 7.06], [11.13, 8.41, 1.36], [4.72, 3.87, 1.03]], "W": [[1.77, 4.54, 1.32], [4.52, 3.08, 9.12], [10.29, 3.96, 1.72], [6.84, 4.58, 10.23], [0.16, 11.07, 4.52], [0.41, 6.54, 5.65], [6.25, 8.82, 1.58], [0.78, 1.77, 1.99], [8.62, 3.97, 7.57], [7.25, 7.56, 10.82], [1.47, 10.11, 9.01], [8.73, 0.23, 9.98], [0.6, 3.89, 3.82], [6.03, 8.92, 8.61], [9.48, 1.35, 0.89], [8.93, 9.71, 0.54], [6.25, 11.07, 6.11], [0.2, 0.89, 10.51], [9.01, 8.53, 8.98], [1.25, 9.1, 6.5], [6.34, 7.0, 3.8], [8.24, 4.98, 3.09], [6.07, 2.56, 6.41], [9.29, 3.32, 10.59], [2.67, 0.03, 2.58], [1.89, 7.24, 1.23], [7.03, 0.18, 1.28], [11.42, 7.68, 8.52], [3.02, 0.81, 9.45], [3.25, 5.0, 7.44], [2.05, 3.54, 9.83], [5.19, 10.57, 3.33], [6.24, 5.88, 1.23], [0.09, 5.68, 10.97], [7.32, 3.09, 1.45], [9.04, 11.08, 5.29], [7.06, 1.05, 3.88], [10.06, 1.97, 3.64], [3.87, 10.12, 7.16], [10.17, 8.84, 6.26], [5.16, 7.03, 6.84], [3.07, 7.65, 5.25], [7.2, 5.35, 5.69], [1.86, 10.16, 0.27], [4.19, 1.13, 4.78], [10.75, 11.06, 7.71], [10.9, 2.09, 6.15], [3.4, 5.58, 10.79], [11.26, 4.54, 8.03], [10.07, 9.0, 3.61], [5.74, 3.71, 3.7], [5.95, 0.22, 8.73], [1.88, 0.31, 6.67], [7.38, 6.45, 8.29], [4.4, 8.07, 11.28], [3.02, 2.0, 0.45], [8.3, 1.27, 7.14], [11.32, 10.86, 1.73], [3.17, 7.74, 8.42], [4.03, 6.1, 2.38], [3.15, 3.08, 3.04], [7.62, 8.29, 6.21], [10.03, 4.63, 5.24], [1.35, 8.78, 3.34], [11.02, 6.27, 2.79], [8.58, 7.44, 2.05], [5.78, 1.76, 11.09], [4.48, 11.0, 0.52]]}}, "density": {"method": "The volume that VASP's r²SCAN gave after the learned potential's quench.", "known_error": "Against 31 measured amorphous metals it was 3% high on average, and its root-mean-square error in a change was 9%.", "g_per_cm3": 14.8}, "resistivity": {"method": "Calculated by the Kubo–Greenwood formula, in r²SCAN without spin, by our plane-wave PAW DFT code, at 500 eV on a shifted 3×3×3 mesh. The formula's delta function is broadened to a half-width of 0.1 eV at 1/e of its height. The conductivity is averaged over the axes. The structure is VASP's relaxed one, with no thermal motion, so the temperature enters only by the Fermi function. Spin–orbit coupling, localisation beyond the cell, and a real sample's impurities, voids and surfaces are left out.", "known_error": "It narrowly missed our bar on 93 measured amorphous metals with under 40% of Mn, Fe and Co. It was about 10% low on average, and the root-mean-square error of the logarithm was 26% (32% among films), against 53% for one constant. By a split made afterwards, the 71 that are based on transition metals give 21% against 28%, with 83% of clearly different pairs in the right order, where our bar is 85%. All ten that measure over 300 µΩ cm came out at 0.4 to 0.7 of that. Only one of the 93 held nitrogen, and none was a boride or phosphide of an early transition metal.", "at_300_k_microohm_cm": 176.0, "at_other_broadenings_microohm_cm": {"0.05 eV": 188.0, "0.2 eV": 174.0, "0.4 eV": 168.0}, "notes_on_the_results": {"cautions": ["Among the checked alloys that were calculated at 100 to 200 µΩ cm, one constant did as well as this method (22%), so a small difference from another such alloy may not be real."]}}, "density_of_states": {"method": "Our sums over the same levels, in r²SCAN without spin, by our plane-wave PAW DFT code, each broadened by exp(−x²/s²) with s = 0.15 eV, and counting both spins.", "known_error": "It wasn't checked against measurements. A measured Sommerfeld coefficient is larger than the bare one, by the electrons' coupling to vibrations and spins.", "at_the_fermi_level_per_ev_and_atom": 0.51}, "run_times": ["r²SCAN ground state and Kubo–Greenwood sums in our DFT code (100 atoms): 158 s on 16 vCPUs (AMD EPYC)."]}